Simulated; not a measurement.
{"material": "amorphous Sc₀.₆Zr₀.₄O₁.₂₄N₀.₃₁ on GaN", "family": "amorphous insulators on GaN and silicon carbide", "design": {"channel": "GaN", "host": "Sc", "guest": "Zr", "share": 0.4, "nitrogen": 0.2}, "what": "one periodic stack of amorphous Sc₀.₆Zr₀.₄O₁.₂₄N₀.₃₁ and GaN(0001), with two interfaces", "formula": "Ga120Sc27Zr18H18N135O63", "method": "Quenched from the melt with the learned potential PET-MAD, and partly relaxed in r²SCAN with the channel's inner planes held. The barriers use this stack's line-up, HSE06 edges for the channel, and dielectric-dependent PBE0 edges for the vibrating glass. The channel is two mirrored halves, whose backs are capped with hydrogen and face each other across a gap.", "check_against_measurements": {"summary": "Barriers for holes were compared with 18 photoemission values from three groups, mostly of simple oxides on GaN. A change of insulator within one group's values was 0.63 eV off, against 1.03 eV for predicting no change, but among the metal oxides alone it was hardly better than predicting no change. Barriers for electrons failed the same check (1.6 eV off, no better than no change), and oxynitrides, the interface's own dipole and the other properties are unchecked.", "properties": {"barrier for holes": {"bar": "missed, with an error in a change of 0.63 eV, where 0.5 was allowed and predicting no change gives 1.03", "least_change_taken_as_resolved": "0.65 eV"}}, "failed": {"barrier for electrons": "an error in a change of 1.63 eV, against a bar of 0.50 and 1.60 for predicting no change"}}, "known_limit": "Against 12 measured cases on GaN and SiC, ten of this method's conduction edges were within about 0.8 eV, as often high as low. MgO's was about 3 eV too low, and that of an oxide of Al and Ti 1.5 eV too high. So a change in the barrier for electrons between insulators was no better than predicting none.", "caveats": ["By our own rule, a cell is partly crystallised if its cations' strongest Bragg peak is over half a perfect crystal's. Glassy ones have 0.15 to 0.4 of it, and some lie between.", "The hybrid's gaps of these glasses can miss those of real films by about 2 eV either way. Silica's is 9.9 eV against a measured 8.9 (Afanas'ev and Stesmans, 2000), and MgO's barriers on GaN are 2.3 eV for holes and 0.1 for electrons, against a measured 1.2 and 2.8 (Supardan and colleagues, 2019)."], "quench_ps": 13.8, "partly_crystallised": false, "strongest_bragg_peak_of_the_cations": 0.461, "barriers_ev": {"electrons": 1.011, "holes": 0.161}, "r2scan_gap_at_one_k_point_ev": 1.839, "largest_force_left_ev_angstrom": 0.101, "structure_from_learned_potential": {"lattice_angstrom": [[9.567, 5.524, 0.0], [-9.567, 5.524, 0.0], [0.0, 0.0, 46.43]], "sites_fractional": [["Ga", 0.9975, 0.5007, 0.6053], ["Ga", 0.165, 0.8356, 0.606], ["Ga", 0.9979, 0.9997, 0.6039], ["Ga", 0.1625, 0.331, 0.6034], ["Ga", 0.3317, 0.6697, 0.6028], ["Ga", 0.3303, 0.1656, 0.6041], ["Ga", 0.4995, 0.5006, 0.6027], ["Ga", 0.6646, 0.8347, 0.6051], ["Ga", 0.4969, 0.0, 0.604], ["Ga", 0.6665, 0.3362, 0.6036], ["Ga", 0.8332, 0.6675, 0.6045], ["Ga", 0.8324, 0.1672, 0.6055], ["N", 0.1628, 0.6658, 0.5907], ["N", 0.3313, 0.9995, 0.5903], ["N", 0.1641, 0.1661, 0.5902], ["N", 0.3299, 0.4998, 0.5906], ["N", 0.4985, 0.8352, 0.5901], ["N", 0.4989, 0.3333, 0.5901], ["N", 0.6674, 0.6687, 0.5904], ["N", 0.8321, 0.0014, 0.5907], ["N", 0.6659, 0.1677, 0.5914], ["N", 0.8329, 0.5012, 0.5909], ["N", 0.9972, 0.8337, 0.5905], ["N", 0.9975, 0.3349, 0.591], ["Ga", 0.1658, 0.6667, 0.5486], ["Ga", 0.3328, 0.9994, 0.5485], ["Ga", 0.1663, 0.1662, 0.5482], ["Ga", 0.3328, 0.5, 0.5482], ["Ga", 0.5003, 0.8338, 0.5482], ["Ga", 0.4998, 0.333, 0.5481], ["Ga", 0.6674, 0.6675, 0.5484], ["Ga", 0.8333, 0.0002, 0.5486], ["Ga", 0.6668, 0.1665, 0.5487], ["Ga", 0.8337, 0.5005, 0.5484], ["Ga", 0.9999, 0.8334, 0.5485], ["Ga", 0.9994, 0.3336, 0.5486], ["N", 0.0, 0.5, 0.5346], ["N", 0.1667, 0.8333, 0.5346], ["N", 0.0, 0.0, 0.5346], ["N", 0.1667, 0.3333, 0.5346], ["N", 0.3333, 0.6667, 0.5346], ["N", 0.3333, 0.1667, 0.5346], ["N", 0.5, 0.5, 0.5346], ["N", 0.6667, 0.8333, 0.5346], ["N", 0.5, 0.0, 0.5346], ["N", 0.6667, 0.3333, 0.5346], ["N", 0.8333, 0.6667, 0.5346], ["N", 0.8333, 0.1667, 0.5346], ["Ga", 0.0, 0.5, 0.4924], ["Ga", 0.1667, 0.8333, 0.4924], ["Ga", 0.0, 0.0, 0.4924], ["Ga", 0.1667, 0.3333, 0.4924], ["Ga", 0.3333, 0.6667, 0.4924], ["Ga", 0.3333, 0.1667, 0.4924], ["Ga", 0.5, 0.5, 0.4924], ["Ga", 0.6667, 0.8333, 0.4924], ["Ga", 0.5, 0.0, 0.4924], ["Ga", 0.6667, 0.3333, 0.4924], ["Ga", 0.8333, 0.6667, 0.4924], ["Ga", 0.8333, 0.1667, 0.4924], ["N", 0.1667, 0.6667, 0.4786], ["N", 0.3333, 1.0, 0.4786], ["N", 0.1667, 0.1667, 0.4786], ["N", 0.3333, 0.5, 0.4786], ["N", 0.5, 0.8333, 0.4786], ["N", 0.5, 0.3333, 0.4786], ["N", 0.6667, 0.6667, 0.4786], ["N", 0.8333, 1.0, 0.4786], ["N", 0.6667, 0.1667, 0.4786], ["N", 0.8333, 0.5, 0.4786], ["N", 0.0, 0.8333, 0.4786], ["N", 1.0, 0.3333, 0.4786], ["Ga", 0.1667, 0.6667, 0.4365], ["Ga", 0.3333, 1.0, 0.4365], ["Ga", 0.1667, 0.1667, 0.4365], ["Ga", 0.3333, 0.5, 0.4365], ["Ga", 0.5, 0.8333, 0.4365], ["Ga", 0.5, 0.3333, 0.4365], ["Ga", 0.6667, 0.6667, 0.4365], ["Ga", 0.8333, 1.0, 0.4365], ["Ga", 0.6667, 0.1667, 0.4365], ["Ga", 0.8333, 0.5, 0.4365], ["Ga", 0.0, 0.8333, 0.4365], ["Ga", 1.0, 0.3333, 0.4365], ["N", 0.0, 0.5, 0.4227], ["N", 0.1667, 0.8333, 0.4227], ["N", 0.0, 0.0, 0.4227], ["N", 0.1667, 0.3333, 0.4227], ["N", 0.3333, 0.6667, 0.4227], ["N", 0.3333, 0.1667, 0.4227], ["N", 0.5, 0.5, 0.4227], ["N", 0.6667, 0.8333, 0.4227], ["N", 0.5, 0.0, 0.4227], ["N", 0.6667, 0.3333, 0.4227], ["N", 0.8333, 0.6667, 0.4227], ["N", 0.8333, 0.1667, 0.4227], ["Ga", 0.0, 0.5, 0.3805], ["Ga", 0.1667, 0.8333, 0.3805], ["Ga", 0.0, 0.0, 0.3805], ["Ga", 0.1667, 0.3333, 0.3805], ["Ga", 0.3333, 0.6667, 0.3805], ["Ga", 0.3333, 0.1667, 0.3805], ["Ga", 0.5, 0.5, 0.3805], ["Ga", 0.6667, 0.8333, 0.3805], ["Ga", 0.5, 0.0, 0.3805], ["Ga", 0.6667, 0.3333, 0.3805], ["Ga", 0.8333, 0.6667, 0.3805], ["Ga", 0.8333, 0.1667, 0.3805], ["N", 0.1667, 0.6667, 0.3668], ["N", 0.3333, 1.0, 0.3668], ["N", 0.1667, 0.1667, 0.3668], ["N", 0.3333, 0.5, 0.3668], ["N", 0.5, 0.8333, 0.3668], ["N", 0.5, 0.3333, 0.3668], ["N", 0.6667, 0.6667, 0.3668], ["N", 0.8333, 1.0, 0.3668], ["N", 0.6667, 0.1667, 0.3668], ["N", 0.8333, 0.5, 0.3668], ["N", 0.0, 0.8333, 0.3668], ["N", 1.0, 0.3333, 0.3668], ["H", 0.3333, 1.0, 0.3448], ["H", 0.1667, 0.1667, 0.3448], ["H", 0.3333, 0.5, 0.3448], ["H", 0.5, 0.8333, 0.3448], ["H", 0.6667, 0.6667, 0.3448], ["H", 0.6667, 0.1667, 0.3448], ["H", 0.8333, 0.5, 0.3448], ["H", 0.0, 0.8333, 0.3448], ["H", 1.0, 0.3333, 0.3448], ["Ga", 0.0009, 0.5022, 0.9999], ["Ga", 0.1677, 0.8333, 0.9999], ["Ga", 0.0056, 0.0022, 0.9995], ["Ga", 0.1692, 0.3325, 0.0005], ["Ga", 0.3306, 0.664, 0.0002], ["Ga", 0.3339, 0.1666, 0.9985], ["Ga", 0.5, 0.4986, 0.9996], ["Ga", 0.6661, 0.8328, 0.0082], ["Ga", 0.5001, 0.0023, 0.9988], ["Ga", 0.6661, 0.3305, 0.9985], ["Ga", 0.8324, 0.6682, 0.0001], ["Ga", 0.831, 0.1676, 0.0015], ["N", 0.1667, 0.668, 0.0142], ["N", 0.3333, 0.9999, 0.0132], ["N", 0.169, 0.1658, 0.0142], ["N", 0.3351, 0.5008, 0.0145], ["N", 0.4987, 0.8341, 0.0134], ["N", 0.5001, 0.3319, 0.0134], ["N", 0.6664, 0.666, 0.0149], ["N", 0.8361, 0.0005, 0.0132], ["N", 0.6645, 0.165, 0.0145], ["N", 0.8316, 0.5004, 0.0126], ["N", 0.0006, 0.8332, 0.0136], ["N", 0.0002, 0.3339, 0.014], ["Ga", 0.1663, 0.6668, 0.056], ["Ga", 0.3332, 0.0005, 0.0554], ["Ga", 0.1679, 0.1669, 0.0559], ["Ga", 0.3337, 0.4999, 0.056], ["Ga", 0.4975, 0.8336, 0.0566], ["Ga", 0.4998, 0.3325, 0.0554], ["Ga", 0.6665, 0.6643, 0.0571], ["Ga", 0.8362, 0.0022, 0.0567], ["Ga", 0.6659, 0.1668, 0.056], ["Ga", 0.8329, 0.4994, 0.0553], ["Ga", 0.0005, 0.8334, 0.0557], ["Ga", 0.0009, 0.3342, 0.0559], ["N", 0.0, 0.5, 0.0697], ["N", 0.1667, 0.8333, 0.0697], ["N", 0.0, 0.0, 0.0697], ["N", 0.1667, 0.3333, 0.0697], ["N", 0.3333, 0.6667, 0.0697], ["N", 0.3333, 0.1667, 0.0697], ["N", 0.5, 0.5, 0.0697], ["N", 0.6667, 0.8333, 0.0697], ["N", 0.5, 0.0, 0.0697], ["N", 0.6667, 0.3333, 0.0697], ["N", 0.8333, 0.6667, 0.0697], ["N", 0.8333, 0.1667, 0.0697], ["Ga", 0.0, 0.5, 0.1119], ["Ga", 0.1667, 0.8333, 0.1119], ["Ga", 0.0, 0.0, 0.1119], ["Ga", 0.1667, 0.3333, 0.1119], ["Ga", 0.3333, 0.6667, 0.1119], ["Ga", 0.3333, 0.1667, 0.1119], ["Ga", 0.5, 0.5, 0.1119], ["Ga", 0.6667, 0.8333, 0.1119], ["Ga", 0.5, 0.0, 0.1119], ["Ga", 0.6667, 0.3333, 0.1119], ["Ga", 0.8333, 0.6667, 0.1119], ["Ga", 0.8333, 0.1667, 0.1119], ["N", 0.1667, 0.6667, 0.1257], ["N", 0.3333, 1.0, 0.1257], ["N", 0.1667, 0.1667, 0.1257], ["N", 0.3333, 0.5, 0.1257], ["N", 0.5, 0.8333, 0.1257], ["N", 0.5, 0.3333, 0.1257], ["N", 0.6667, 0.6667, 0.1257], ["N", 0.8333, 1.0, 0.1257], ["N", 0.6667, 0.1667, 0.1257], ["N", 0.8333, 0.5, 0.1257], ["N", 0.0, 0.8333, 0.1257], ["N", 1.0, 0.3333, 0.1257], ["Ga", 0.1667, 0.6667, 0.1678], ["Ga", 0.3333, 1.0, 0.1678], ["Ga", 0.1667, 0.1667, 0.1678], ["Ga", 0.3333, 0.5, 0.1678], ["Ga", 0.5, 0.8333, 0.1678], ["Ga", 0.5, 0.3333, 0.1678], ["Ga", 0.6667, 0.6667, 0.1678], ["Ga", 0.8333, 1.0, 0.1678], ["Ga", 0.6667, 0.1667, 0.1678], ["Ga", 0.8333, 0.5, 0.1678], ["Ga", 0.0, 0.8333, 0.1678], ["Ga", 1.0, 0.3333, 0.1678], ["N", 0.0, 0.5, 0.1816], ["N", 0.1667, 0.8333, 0.1816], ["N", 0.0, 0.0, 0.1816], ["N", 0.1667, 0.3333, 0.1816], ["N", 0.3333, 0.6667, 0.1816], ["N", 0.3333, 0.1667, 0.1816], ["N", 0.5, 0.5, 0.1816], ["N", 0.6667, 0.8333, 0.1816], ["N", 0.5, 0.0, 0.1816], ["N", 0.6667, 0.3333, 0.1816], ["N", 0.8333, 0.6667, 0.1816], ["N", 0.8333, 0.1667, 0.1816], ["Ga", 0.0, 0.5, 0.2237], ["Ga", 0.1667, 0.8333, 0.2237], ["Ga", 0.0, 0.0, 0.2237], ["Ga", 0.1667, 0.3333, 0.2237], ["Ga", 0.3333, 0.6667, 0.2237], ["Ga", 0.3333, 0.1667, 0.2237], ["Ga", 0.5, 0.5, 0.2237], ["Ga", 0.6667, 0.8333, 0.2237], ["Ga", 0.5, 0.0, 0.2237], ["Ga", 0.6667, 0.3333, 0.2237], ["Ga", 0.8333, 0.6667, 0.2237], ["Ga", 0.8333, 0.1667, 0.2237], ["N", 0.1667, 0.6667, 0.2375], ["N", 0.3333, 1.0, 0.2375], ["N", 0.1667, 0.1667, 0.2375], ["N", 0.3333, 0.5, 0.2375], ["N", 0.5, 0.8333, 0.2375], ["N", 0.5, 0.3333, 0.2375], ["N", 0.6667, 0.6667, 0.2375], ["N", 0.8333, 1.0, 0.2375], ["N", 0.6667, 0.1667, 0.2375], ["N", 0.8333, 0.5, 0.2375], ["N", 0.0, 0.8333, 0.2375], ["N", 1.0, 0.3333, 0.2375], ["H", 0.3333, 1.0, 0.2595], ["H", 0.1667, 0.1667, 0.2595], ["H", 0.3333, 0.5, 0.2595], ["H", 0.5, 0.8333, 0.2595], ["H", 0.6667, 0.6667, 0.2595], ["H", 0.6667, 0.1667, 0.2595], ["H", 0.8333, 0.5, 0.2595], ["H", 0.0, 0.8333, 0.2595], ["H", 1.0, 0.3333, 0.2595], ["O", 0.3604, 0.6316, 0.8624], ["O", 0.6668, 0.3396, 0.645], ["Sc", 0.6304, 0.1947, 0.7833], ["O", 0.5718, 0.1026, 0.7435], ["N", 0.491, 0.6593, 0.695], ["Zr", 0.1896, 0.9664, 0.7913], ["Sc", 0.148, 0.9223, 0.8646], ["O", 0.6606, 0.9798, 0.9101], ["O", 0.809, 0.8262, 0.6928], ["O", 0.8467, 0.0218, 0.8101], ["Sc", 0.3446, 0.9964, 0.9326], ["N", 0.0176, 0.8695, 0.7611], ["O", 0.6634, 0.9757, 0.6984], ["O", 0.0197, 0.6876, 0.9118], ["Sc", 0.6579, 0.6669, 0.665], ["Zr", 0.505, 0.1513, 0.8645], ["Sc", 0.2376, 0.5087, 0.8247], ["Sc", 0.4781, 0.4119, 0.7139], ["O", 0.8226, 0.1733, 0.9618], ["O", 0.1588, 0.3249, 0.6444], ["O", 0.9833, 0.4915, 0.6469], ["O", 0.1866, 0.3302, 0.8534], ["O", 0.8439, 0.5846, 0.8588], ["O", 0.4939, 0.6539, 0.9114], ["O", 0.8308, 0.3294, 0.6967], ["O", 0.0385, 0.4651, 0.8458], ["Sc", 0.9983, 0.8299, 0.6678], ["N", 0.9998, 0.1609, 0.6955], ["Zr", 0.481, 0.8097, 0.887], ["O", 0.0009, 0.0027, 0.6453], ["Zr", 0.3109, 0.2863, 0.7811], ["N", 0.5107, 0.1638, 0.908], ["Zr", 0.8168, 0.4854, 0.6754], ["O", 0.3863, 0.6922, 0.8037], ["Sc", 0.8293, 0.003, 0.6678], ["N", 0.6585, 0.8394, 0.6453], ["Zr", 0.1735, 0.166, 0.6708], ["O", 0.6533, 0.3052, 0.9594], ["O", 0.475, 0.2239, 0.7037], ["Zr", 0.8534, 0.8818, 0.7796], ["O", 0.4976, 0.0062, 0.9592], ["Sc", 0.5105, 0.3238, 0.9356], ["O", 0.1673, 0.8309, 0.9589], ["Zr", 0.5143, 0.6275, 0.7837], ["Sc", 0.5017, 0.8464, 0.6668], ["Sc", 0.8552, 0.5141, 0.9], ["N", 0.4185, 0.1768, 0.7819], ["O", 0.1661, 0.9889, 0.9108], ["N", 0.4778, 0.7542, 0.7507], ["O", 0.4983, 0.0087, 0.6455], ["Zr", 0.9988, 0.3213, 0.9416], ["O", 0.3502, 0.3527, 0.9117], ["O", 0.3194, 0.656, 0.9609], ["Zr", 0.6559, 0.8088, 0.7228], ["Zr", 0.6993, 0.043, 0.8348], ["O", 0.8835, 0.1551, 0.8585], ["O", 0.3171, 0.3502, 0.6898], ["O", 0.9911, 0.6654, 0.6943], ["O", 0.3375, 0.1619, 0.9577], ["Sc", 0.3332, 0.5027, 0.6631], ["O", 0.6675, 0.5117, 0.6942], ["N", 0.1313, 0.1145, 0.7981], ["O", 0.8697, 0.3441, 0.9057], ["O", 0.3096, 0.7939, 0.6985], ["Sc", 0.0049, 0.443, 0.7686], ["Zr", 0.0331, 0.1206, 0.8349], ["Sc", 0.3954, 0.4792, 0.8755], ["Sc", 0.0383, 0.3411, 0.8798], ["O", 0.3315, 0.6766, 0.6438], ["O", 0.0292, 0.0045, 0.9599], ["N", 0.518, 0.5126, 0.9596], ["O", 0.5929, 0.5722, 0.8655], ["O", 0.1669, 0.854, 0.8251], ["N", 0.1695, 0.3242, 0.9604], ["Zr", 0.3126, 0.6449, 0.7206], ["Sc", 0.1733, 0.6613, 0.9344], ["O", 0.1629, 0.4891, 0.9133], ["O", 0.8323, 0.8194, 0.9094], ["O", 0.6776, 0.4923, 0.9143], ["O", 0.8279, 0.7036, 0.9608], ["O", 0.4977, 0.5157, 0.6421], ["Zr", 0.0011, 0.8405, 0.9352], ["Sc", 0.9949, 0.3233, 0.6721], ["O", 0.1331, 0.6166, 0.7443], ["N", 0.9751, 0.9386, 0.8562], ["O", 0.4378, 0.4662, 0.7535], ["O", 0.2796, 0.9022, 0.7572], ["Sc", 0.7598, 0.1567, 0.7254], ["N", 0.3318, 0.1689, 0.6447], ["Zr", 0.66, 0.6457, 0.9306], ["O", 0.3968, 0.4572, 0.8101], ["Sc", 0.3893, 0.102, 0.7392], ["O", 0.5095, 0.9734, 0.8583], ["O", 0.2469, 0.186, 0.7409], ["O", 0.8253, 0.6543, 0.6459], ["Sc", 0.043, 0.0564, 0.7291], ["O", 0.6987, 0.7172, 0.7567], ["O", 0.6807, 0.8694, 0.861], ["Sc", 0.8434, 0.0065, 0.894], ["Zr", 0.7605, 0.7354, 0.8518], ["O", 0.8255, 0.2632, 0.7618], ["O", 0.136, 0.4064, 0.7891], ["O", 0.0144, 0.5057, 0.9601], ["Sc", 0.1727, 0.175, 0.9315], ["O", 0.8516, 0.1721, 0.6451], ["N", 0.1446, 0.821, 0.6454], ["O", 0.1763, 0.5045, 0.6898], ["O", 0.3148, 0.104, 0.8556], ["Sc", 0.1592, 0.6735, 0.6656], ["Sc", 0.1001, 0.7772, 0.732], ["Sc", 0.6607, 0.1417, 0.934], ["O", 0.8964, 0.502, 0.7932], ["Sc", 0.418, 0.8504, 0.7787], ["O", 0.1254, 0.9821, 0.6992], ["Sc", 0.3357, 0.5003, 0.9405], ["Zr", 0.494, 0.1763, 0.6627], ["N", 0.6869, 0.2404, 0.8338], ["Zr", 0.8608, 0.4463, 0.8326], ["O", 0.3314, 0.8275, 0.9088], ["O", 0.8355, 0.9914, 0.7463], ["O", 0.7074, 0.7263, 0.8103], ["O", 0.5869, 0.0056, 0.7975], ["N", 0.0105, 0.185, 0.9109]]}, "structure_after_r2scan": {"lattice_angstrom": [[9.567, 5.524, 0.0], [-9.567, 5.524, 0.0], [0.0, 0.0, 46.43]], "sites_fractional": [["Ga", 0.9985, 0.4994, 0.6054], ["Ga", 0.1658, 0.8342, 0.6061], ["Ga", 0.9989, 0.9987, 0.6038], ["Ga", 0.1636, 0.33, 0.6035], ["Ga", 0.3323, 0.6681, 0.603], ["Ga", 0.3319, 0.1646, 0.6043], ["Ga", 0.4997, 0.4993, 0.6027], ["Ga", 0.665, 0.8334, 0.6048], ["Ga", 0.4978, 0.9992, 0.6041], ["Ga", 0.6674, 0.3351, 0.6037], ["Ga", 0.8337, 0.6659, 0.6042], ["Ga", 0.8337, 0.1664, 0.6053], ["N", 0.1636, 0.6645, 0.5907], ["N", 0.3325, 0.9987, 0.5903], ["N", 0.1655, 0.1653, 0.5903], ["N", 0.3305, 0.4988, 0.5904], ["N", 0.4986, 0.8343, 0.5901], ["N", 0.5001, 0.3324, 0.5901], ["N", 0.6679, 0.6671, 0.5902], ["N", 0.8334, 0.0007, 0.5905], ["N", 0.6668, 0.1668, 0.5913], ["N", 0.8339, 0.4998, 0.5908], ["N", 0.9979, 0.8326, 0.5904], ["N", 0.9989, 0.3341, 0.5909], ["Ga", 0.1658, 0.6665, 0.5488], ["Ga", 0.3329, 0.9994, 0.5486], ["Ga", 0.1666, 0.1663, 0.5483], ["Ga", 0.3327, 0.4999, 0.5483], ["Ga", 0.5001, 0.8338, 0.5483], ["Ga", 0.4999, 0.3329, 0.5483], ["Ga", 0.6675, 0.6674, 0.5485], ["Ga", 0.8335, 0.0002, 0.5487], ["Ga", 0.6668, 0.1664, 0.5488], ["Ga", 0.8338, 0.5003, 0.5485], ["Ga", 0.9999, 0.8333, 0.5486], ["Ga", 0.9997, 0.3337, 0.5487], ["N", 0.0, 0.5, 0.5346], ["N", 0.1667, 0.8333, 0.5346], ["N", 0.0, 0.0, 0.5346], ["N", 0.1667, 0.3333, 0.5346], ["N", 0.3333, 0.6667, 0.5346], ["N", 0.3333, 0.1667, 0.5346], ["N", 0.5, 0.5, 0.5346], ["N", 0.6667, 0.8333, 0.5346], ["N", 0.5, 0.0, 0.5346], ["N", 0.6667, 0.3333, 0.5346], ["N", 0.8333, 0.6667, 0.5346], ["N", 0.8333, 0.1667, 0.5346], ["Ga", 0.0, 0.5, 0.4924], ["Ga", 0.1667, 0.8333, 0.4924], ["Ga", 0.0, 0.0, 0.4924], ["Ga", 0.1667, 0.3333, 0.4924], ["Ga", 0.3333, 0.6667, 0.4924], ["Ga", 0.3333, 0.1667, 0.4924], ["Ga", 0.5, 0.5, 0.4924], ["Ga", 0.6667, 0.8333, 0.4924], ["Ga", 0.5, 0.0, 0.4924], ["Ga", 0.6667, 0.3333, 0.4924], ["Ga", 0.8333, 0.6667, 0.4924], ["Ga", 0.8333, 0.1667, 0.4924], ["N", 0.1667, 0.6667, 0.4786], ["N", 0.3333, 1.0, 0.4786], ["N", 0.1667, 0.1667, 0.4786], ["N", 0.3333, 0.5, 0.4786], ["N", 0.5, 0.8333, 0.4786], ["N", 0.5, 0.3333, 0.4786], ["N", 0.6667, 0.6667, 0.4786], ["N", 0.8333, 1.0, 0.4786], ["N", 0.6667, 0.1667, 0.4786], ["N", 0.8333, 0.5, 0.4786], ["N", 0.0, 0.8333, 0.4786], ["N", 1.0, 0.3333, 0.4786], ["Ga", 0.1667, 0.6667, 0.4365], ["Ga", 0.3333, 1.0, 0.4365], ["Ga", 0.1667, 0.1667, 0.4365], ["Ga", 0.3333, 0.5, 0.4365], ["Ga", 0.5, 0.8333, 0.4365], ["Ga", 0.5, 0.3333, 0.4365], ["Ga", 0.6667, 0.6667, 0.4365], ["Ga", 0.8333, 1.0, 0.4365], ["Ga", 0.6667, 0.1667, 0.4365], ["Ga", 0.8333, 0.5, 0.4365], ["Ga", 0.0, 0.8333, 0.4365], ["Ga", 1.0, 0.3333, 0.4365], ["N", 0.0, 0.5, 0.4227], ["N", 0.1667, 0.8333, 0.4227], ["N", 0.0, 0.0, 0.4227], ["N", 0.1667, 0.3333, 0.4227], ["N", 0.3333, 0.6667, 0.4227], ["N", 0.3333, 0.1667, 0.4227], ["N", 0.5, 0.5, 0.4227], ["N", 0.6667, 0.8333, 0.4227], ["N", 0.5, 0.0, 0.4227], ["N", 0.6667, 0.3333, 0.4227], ["N", 0.8333, 0.6667, 0.4227], ["N", 0.8333, 0.1667, 0.4227], ["Ga", 0.0, 0.5, 0.3805], ["Ga", 0.1667, 0.8333, 0.3805], ["Ga", 0.0, 0.0, 0.3805], ["Ga", 0.1667, 0.3333, 0.3805], ["Ga", 0.3333, 0.6667, 0.3805], ["Ga", 0.3333, 0.1667, 0.3805], ["Ga", 0.5, 0.5, 0.3805], ["Ga", 0.6667, 0.8333, 0.3805], ["Ga", 0.5, 0.0, 0.3805], ["Ga", 0.6667, 0.3333, 0.3805], ["Ga", 0.8333, 0.6667, 0.3805], ["Ga", 0.8333, 0.1667, 0.3805], ["N", 0.1667, 0.6667, 0.3668], ["N", 0.3333, 1.0, 0.3668], ["N", 0.1667, 0.1667, 0.3668], ["N", 0.3333, 0.5, 0.3668], ["N", 0.5, 0.8333, 0.3668], ["N", 0.5, 0.3333, 0.3668], ["N", 0.6667, 0.6667, 0.3668], ["N", 0.8333, 1.0, 0.3668], ["N", 0.6667, 0.1667, 0.3668], ["N", 0.8333, 0.5, 0.3668], ["N", 0.0, 0.8333, 0.3668], ["N", 1.0, 0.3333, 0.3668], ["H", 0.3333, 1.0, 0.3448], ["H", 0.1667, 0.1667, 0.3448], ["H", 0.3333, 0.5, 0.3448], ["H", 0.5, 0.8333, 0.3448], ["H", 0.6667, 0.6667, 0.3448], ["H", 0.6667, 0.1667, 0.3448], ["H", 0.8333, 0.5, 0.3448], ["H", 0.0, 0.8333, 0.3448], ["H", 1.0, 0.3333, 0.3448], ["Ga", 0.0017, 0.5026, 0.9994], ["Ga", 0.1685, 0.8335, 0.9996], ["Ga", 0.0067, 0.0028, 0.9992], ["Ga", 0.1692, 0.3326, 0.0001], ["Ga", 0.3313, 0.6646, 1.0], ["Ga", 0.3345, 0.1671, 0.9983], ["Ga", 0.5009, 0.4991, 0.9994], ["Ga", 0.6671, 0.8333, 0.0077], ["Ga", 0.5008, 0.0028, 0.9988], ["Ga", 0.6667, 0.331, 0.9983], ["Ga", 0.8331, 0.6689, 0.9999], ["Ga", 0.8319, 0.1684, 0.0012], ["N", 0.1673, 0.6683, 0.0141], ["N", 0.3338, 0.0004, 0.0131], ["N", 0.1698, 0.1663, 0.0141], ["N", 0.3355, 0.5013, 0.0143], ["N", 0.4996, 0.8346, 0.0134], ["N", 0.5008, 0.3321, 0.0133], ["N", 0.6675, 0.6668, 0.0149], ["N", 0.8372, 0.0013, 0.0132], ["N", 0.6654, 0.1656, 0.0144], ["N", 0.8327, 0.501, 0.0125], ["N", 0.0017, 0.8339, 0.0135], ["N", 0.0006, 0.3347, 0.014], ["Ga", 0.1662, 0.6668, 0.0558], ["Ga", 0.3331, 0.0006, 0.0552], ["Ga", 0.1681, 0.1671, 0.0557], ["Ga", 0.3336, 0.4999, 0.0557], ["Ga", 0.4976, 0.8336, 0.0563], ["Ga", 0.4998, 0.3325, 0.0552], ["Ga", 0.6665, 0.6644, 0.0569], ["Ga", 0.8363, 0.0023, 0.0564], ["Ga", 0.666, 0.1669, 0.0558], ["Ga", 0.833, 0.4995, 0.0551], ["Ga", 0.0007, 0.8335, 0.0555], ["Ga", 0.001, 0.3345, 0.0557], ["N", 0.0, 0.5, 0.0697], ["N", 0.1667, 0.8333, 0.0697], ["N", 0.0, 0.0, 0.0697], ["N", 0.1667, 0.3333, 0.0697], ["N", 0.3333, 0.6667, 0.0697], ["N", 0.3333, 0.1667, 0.0697], ["N", 0.5, 0.5, 0.0697], ["N", 0.6667, 0.8333, 0.0697], ["N", 0.5, 0.0, 0.0697], ["N", 0.6667, 0.3333, 0.0697], ["N", 0.8333, 0.6667, 0.0697], ["N", 0.8333, 0.1667, 0.0697], ["Ga", 0.0, 0.5, 0.1119], ["Ga", 0.1667, 0.8333, 0.1119], ["Ga", 0.0, 0.0, 0.1119], ["Ga", 0.1667, 0.3333, 0.1119], ["Ga", 0.3333, 0.6667, 0.1119], ["Ga", 0.3333, 0.1667, 0.1119], ["Ga", 0.5, 0.5, 0.1119], ["Ga", 0.6667, 0.8333, 0.1119], ["Ga", 0.5, 0.0, 0.1119], ["Ga", 0.6667, 0.3333, 0.1119], ["Ga", 0.8333, 0.6667, 0.1119], ["Ga", 0.8333, 0.1667, 0.1119], ["N", 0.1667, 0.6667, 0.1257], ["N", 0.3333, 1.0, 0.1257], ["N", 0.1667, 0.1667, 0.1257], ["N", 0.3333, 0.5, 0.1257], ["N", 0.5, 0.8333, 0.1257], ["N", 0.5, 0.3333, 0.1257], ["N", 0.6667, 0.6667, 0.1257], ["N", 0.8333, 1.0, 0.1257], ["N", 0.6667, 0.1667, 0.1257], ["N", 0.8333, 0.5, 0.1257], ["N", 0.0, 0.8333, 0.1257], ["N", 1.0, 0.3333, 0.1257], ["Ga", 0.1667, 0.6667, 0.1678], ["Ga", 0.3333, 1.0, 0.1678], ["Ga", 0.1667, 0.1667, 0.1678], ["Ga", 0.3333, 0.5, 0.1678], ["Ga", 0.5, 0.8333, 0.1678], ["Ga", 0.5, 0.3333, 0.1678], ["Ga", 0.6667, 0.6667, 0.1678], ["Ga", 0.8333, 1.0, 0.1678], ["Ga", 0.6667, 0.1667, 0.1678], ["Ga", 0.8333, 0.5, 0.1678], ["Ga", 0.0, 0.8333, 0.1678], ["Ga", 1.0, 0.3333, 0.1678], ["N", 0.0, 0.5, 0.1816], ["N", 0.1667, 0.8333, 0.1816], ["N", 0.0, 0.0, 0.1816], ["N", 0.1667, 0.3333, 0.1816], ["N", 0.3333, 0.6667, 0.1816], ["N", 0.3333, 0.1667, 0.1816], ["N", 0.5, 0.5, 0.1816], ["N", 0.6667, 0.8333, 0.1816], ["N", 0.5, 0.0, 0.1816], ["N", 0.6667, 0.3333, 0.1816], ["N", 0.8333, 0.6667, 0.1816], ["N", 0.8333, 0.1667, 0.1816], ["Ga", 0.0, 0.5, 0.2237], ["Ga", 0.1667, 0.8333, 0.2237], ["Ga", 0.0, 0.0, 0.2237], ["Ga", 0.1667, 0.3333, 0.2237], ["Ga", 0.3333, 0.6667, 0.2237], ["Ga", 0.3333, 0.1667, 0.2237], ["Ga", 0.5, 0.5, 0.2237], ["Ga", 0.6667, 0.8333, 0.2237], ["Ga", 0.5, 0.0, 0.2237], ["Ga", 0.6667, 0.3333, 0.2237], ["Ga", 0.8333, 0.6667, 0.2237], ["Ga", 0.8333, 0.1667, 0.2237], ["N", 0.1667, 0.6667, 0.2375], ["N", 0.3333, 1.0, 0.2375], ["N", 0.1667, 0.1667, 0.2375], ["N", 0.3333, 0.5, 0.2375], ["N", 0.5, 0.8333, 0.2375], ["N", 0.5, 0.3333, 0.2375], ["N", 0.6667, 0.6667, 0.2375], ["N", 0.8333, 1.0, 0.2375], ["N", 0.6667, 0.1667, 0.2375], ["N", 0.8333, 0.5, 0.2375], ["N", 0.0, 0.8333, 0.2375], ["N", 1.0, 0.3333, 0.2375], ["H", 0.3333, 1.0, 0.2595], ["H", 0.1667, 0.1667, 0.2595], ["H", 0.3333, 0.5, 0.2595], ["H", 0.5, 0.8333, 0.2595], ["H", 0.6667, 0.6667, 0.2595], ["H", 0.6667, 0.1667, 0.2595], ["H", 0.8333, 0.5, 0.2595], ["H", 0.0, 0.8333, 0.2595], ["H", 1.0, 0.3333, 0.2595], ["O", 0.3657, 0.6425, 0.862], ["O", 0.6687, 0.3377, 0.6447], ["Sc", 0.6684, 0.2281, 0.7832], ["O", 0.5826, 0.0952, 0.745], ["N", 0.492, 0.6511, 0.6946], ["Zr", 0.1786, 0.9545, 0.7921], ["Sc", 0.1429, 0.9122, 0.8652], ["O", 0.6657, 0.983, 0.9103], ["O", 0.8108, 0.8226, 0.6913], ["O", 0.8619, 0.0262, 0.8099], ["Sc", 0.3448, 0.9964, 0.9327], ["N", 0.0167, 0.8694, 0.7613], ["O", 0.6653, 0.9711, 0.6968], ["O", 0.0208, 0.6893, 0.9114], ["Sc", 0.6586, 0.6624, 0.6644], ["Zr", 0.5075, 0.1504, 0.8647], ["Sc", 0.2439, 0.5254, 0.8246], ["Sc", 0.4815, 0.4188, 0.7143], ["O", 0.8255, 0.1742, 0.9617], ["O", 0.1621, 0.3227, 0.6443], ["O", 0.9867, 0.4901, 0.6467], ["O", 0.1937, 0.3433, 0.8535], ["O", 0.8425, 0.5887, 0.859], ["O", 0.4947, 0.6554, 0.9113], ["O", 0.8322, 0.3259, 0.6958], ["O", 0.0402, 0.475, 0.8459], ["Sc", 0.998, 0.8271, 0.6677], ["N", 0.0017, 0.1579, 0.6951], ["Zr", 0.4854, 0.8149, 0.8873], ["O", 0.0033, 0.0, 0.6448], ["Zr", 0.332, 0.296, 0.7813], ["N", 0.5118, 0.1644, 0.9084], ["Zr", 0.8199, 0.4836, 0.6755], ["O", 0.3985, 0.7139, 0.8018], ["Sc", 0.8304, 0.9999, 0.667], ["N", 0.6586, 0.8358, 0.6448], ["Zr", 0.1769, 0.164, 0.6705], ["O", 0.6553, 0.3071, 0.9593], ["O", 0.4808, 0.2264, 0.7039], ["Zr", 0.849, 0.8795, 0.7792], ["O", 0.4983, 0.0061, 0.9594], ["Sc", 0.5117, 0.3253, 0.9355], ["O", 0.1679, 0.8307, 0.959], ["Zr", 0.5128, 0.6358, 0.7831], ["Sc", 0.5025, 0.844, 0.6667], ["Sc", 0.8543, 0.5152, 0.9], ["N", 0.4752, 0.2329, 0.7785], ["O", 0.1667, 0.9891, 0.9109], ["N", 0.4864, 0.7661, 0.7485], ["O", 0.5002, 0.0072, 0.6454], ["Zr", 0.9997, 0.3218, 0.941], ["O", 0.3515, 0.3534, 0.9119], ["O", 0.3205, 0.6578, 0.9608], ["Zr", 0.6595, 0.8066, 0.7219], ["Zr", 0.7083, 0.0479, 0.8355], ["O", 0.8926, 0.1598, 0.8585], ["O", 0.3179, 0.3446, 0.6901], ["O", 0.995, 0.6658, 0.6939], ["O", 0.3392, 0.1634, 0.9578], ["Sc", 0.3345, 0.5, 0.6639], ["O", 0.6706, 0.5108, 0.6938], ["N", 0.1642, 0.1259, 0.802], ["O", 0.8748, 0.3489, 0.9056], ["O", 0.3135, 0.7909, 0.6986], ["Sc", 0.0028, 0.4531, 0.7676], ["Zr", 0.0439, 0.1235, 0.8355], ["Sc", 0.3938, 0.4851, 0.876], ["Sc", 0.042, 0.3473, 0.8791], ["O", 0.3314, 0.673, 0.6436], ["O", 0.0307, 0.0056, 0.9599], ["N", 0.519, 0.5146, 0.9596], ["O", 0.5889, 0.572, 0.8643], ["O", 0.1433, 0.8351, 0.8249], ["N", 0.1702, 0.3252, 0.9601], ["Zr", 0.3147, 0.6418, 0.7217], ["Sc", 0.1751, 0.6623, 0.9338], ["O", 0.1683, 0.4918, 0.9129], ["O", 0.8335, 0.8197, 0.9097], ["O", 0.6769, 0.4947, 0.914], ["O", 0.8288, 0.7054, 0.961], ["O", 0.4966, 0.5117, 0.6418], ["Zr", 0.0022, 0.8412, 0.9352], ["Sc", 0.9973, 0.3216, 0.6723], ["O", 0.1356, 0.6275, 0.7435], ["N", 0.9771, 0.9417, 0.8573], ["O", 0.4224, 0.4751, 0.7517], ["O", 0.29, 0.9178, 0.7589], ["Sc", 0.7674, 0.1493, 0.7248], ["N", 0.3357, 0.1673, 0.6448], ["Zr", 0.6615, 0.6484, 0.9307], ["O", 0.3969, 0.4689, 0.8092], ["Sc", 0.4127, 0.1184, 0.7412], ["O", 0.5164, 0.9766, 0.8582], ["O", 0.2494, 0.1771, 0.7435], ["O", 0.8266, 0.6519, 0.6452], ["Sc", 0.0479, 0.0574, 0.7292], ["O", 0.6977, 0.7147, 0.7561], ["O", 0.6849, 0.8722, 0.8611], ["Sc", 0.8495, 0.0084, 0.8937], ["Zr", 0.7591, 0.735, 0.8518], ["O", 0.8475, 0.2652, 0.7586], ["O", 0.1355, 0.4318, 0.7897], ["O", 0.0159, 0.5067, 0.9598], ["Sc", 0.1752, 0.1766, 0.931], ["O", 0.8553, 0.1704, 0.6446], ["N", 0.146, 0.8185, 0.6453], ["O", 0.1778, 0.5022, 0.6902], ["O", 0.3141, 0.0878, 0.8549], ["Sc", 0.1614, 0.6718, 0.666], ["Sc", 0.1137, 0.79, 0.7304], ["Sc", 0.6617, 0.1411, 0.9343], ["O", 0.8486, 0.4567, 0.7914], ["Sc", 0.4485, 0.8826, 0.7759], ["O", 0.1257, 0.9779, 0.6995], ["Sc", 0.337, 0.5017, 0.9406], ["Zr", 0.4981, 0.1759, 0.6634], ["N", 0.6948, 0.2457, 0.8365], ["Zr", 0.859, 0.4494, 0.8332], ["O", 0.332, 0.8292, 0.9086], ["O", 0.8369, 0.9905, 0.7451], ["O", 0.7068, 0.7295, 0.81], ["O", 0.6128, 0.0281, 0.7976], ["N", 0.0144, 0.1882, 0.9105]]}, "definitions": "The barrier for holes is the channel's valence edge less the insulator's, and that for electrons is the insulator's conduction edge less the channel's. By our own rule, the glass's valence edge passes over one filled level for every 20 anions, which in oxides usually puts it 0.2 to 0.7 eV under the highest, and with nitrogen can put it further. Its conduction edge passes over up to as many empty levels that are spread over fewer than ten atoms.", "run_times": ["r²SCAN and HSE06 on the channel's crystal (4 atoms): 11 s on 16 vCPUs (Intel Xeon).", "melt, quench and vibrations of the glass with PET-MAD, 6 runs (107 atoms): 2,643 to 2,856 s each on 4 vCPUs (AMD EPYC).", "r²SCAN relaxation of the glass in the DFT code, 6 runs (107 atoms): 158 to 293 s each on 16 vCPUs (Intel Xeon).", "levels of the glass in the DFT code, once with HSE06 and twice with dielectric-dependent PBE0, 6 runs (107 atoms): 425 to 522 s each on 16 vCPUs (Intel Xeon).", "melt and quench of the insulator on the channel with PET-MAD, 10 runs (291 atoms): 739 to 2,515 s each on 16 vCPUs (AMD EPYC, Intel Xeon).", "r²SCAN relaxation of the stack in the DFT code, 10 runs (381 atoms): 373 to 883 s each on 16 vCPUs (Intel Xeon)."]}